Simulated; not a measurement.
{"series": "Fluorite oxides, in a cell of 32 formula units, as a (101) film at +1% strain", "what_changes": "the host", "about": "These values are gathered from the members' own records, and the series may have further members that aren't given here. A pair of members is compared in the methods that have both. The methods disagree on it if two put it in opposite orders, each by more than any stated margin, and it's otherwise too close to tell if one is within that margin. Signs are counted likewise. A percentage is null where the mean size is within the margin. Agreement between methods doesn't show that they're right.", "quantities": [{"quantity": "the monoclinic (P2₁/c) phase's energy over that of the polar phase in the film's named orientation, in meV per formula unit", "methods_and_checks": ["DFT, from structures that the learned potential PET-MAD proposed. Each semilocal functional has its own relaxations, and any other method is a single point on those of r²SCAN+rVV10. A film is a bulk cell, strained from its own composition's stress-free polar phase. This phase takes its lowest orientation on that plane in r²SCAN+rVV10, while the polar one that it's set against isn't turned. The other methods mostly keep that orientation, which needn't be their lowest. The nearest checks against measurements follow, for r²SCAN+rVV10. The tetragonal phase's energy over the monoclinic's at 0 K, against the heats of that change in hot HfO2 and ZrO2: 28% too high on 2 values (mark 30%); the change is 98% off. This missed our marks. Whether the dopants with which one lab found a high remanent polarisation (Y, La, Sr, Ba, Nd, Sm and Er) favour polar over monoclinic HfO2, at 6.25%, more than those with a low one (Al, Ga, In, Mg, Co and Ni): 42 of 42 pairs go the right way. This met our marks. The order within either group wasn't tested. Which way HfO2's phases move with more Y, Sr, Ba, Mg or Ce, against experiment: 5 of 6 go the right way. This met our marks. The wrong one is Mg's."], "members": [{"member": "Hf0.5Zr0.5O2", "r²SCAN+rVV10": 81.6, "r²SCAN": 78.8, "PBEsol": 71.5, "LDA": 79.5, "HSE06": 83.3}, {"member": "HfO2", "note": "Its own record lists a doubt. The cell that is listed as the monoclinic phase is strongly distorted, and lies 34% of the way to another variant of itself. In LDA, the monoclinic phase relaxed to a structure nearer to the polar phase.", "r²SCAN": 42.7, "PBEsol": 71.4, "HSE06": 27.1}, {"member": "ZrO2", "r²SCAN+rVV10": 76.6, "r²SCAN": 74.4, "PBEsol": 67.2, "LDA": 75.4, "HSE06": 77.1}]}, {"quantity": "the tetragonal (P4₂/nmc) phase's energy over that of the polar phase in the film's named orientation, in meV per formula unit", "methods_and_checks": ["DFT, from structures that the learned potential PET-MAD proposed. Each semilocal functional has its own relaxations, and any other method is a single point on those of r²SCAN+rVV10. A film is a bulk cell, strained from its own composition's stress-free polar phase. This phase takes its lowest orientation on that plane in r²SCAN+rVV10, while the polar one that it's set against isn't turned. The other methods mostly keep that orientation, which needn't be their lowest. The nearest checks against measurements follow, for r²SCAN+rVV10. The tetragonal phase's energy over the monoclinic's at 0 K, against the heats of that change in hot HfO2 and ZrO2: 28% too high on 2 values (mark 30%); the change is 98% off. This missed our marks. Whether the dopants with which one lab found a high remanent polarisation (Y, La, Sr, Ba, Nd, Sm and Er) favour polar over monoclinic HfO2, at 6.25%, more than those with a low one (Al, Ga, In, Mg, Co and Ni): 42 of 42 pairs go the right way. This met our marks. The order within either group wasn't tested. Which way HfO2's phases move with more Y, Sr, Ba, Mg or Ce, against experiment: 5 of 6 go the right way. This met our marks. The wrong one is Mg's."], "members": [{"member": "Hf0.5Zr0.5O2", "r²SCAN+rVV10": 50.2, "r²SCAN": 52.0, "PBEsol": 47.2, "LDA": 38.1, "HSE06": 51.7}, {"member": "HfO2", "r²SCAN+rVV10": 76.1, "r²SCAN": 76.9, "PBEsol": 70.6, "LDA": 65.1, "HSE06": 75.3}, {"member": "ZrO2", "r²SCAN+rVV10": 24.3, "r²SCAN": 27.1, "PBEsol": 24.0, "LDA": 11.1, "HSE06": 28.8}], "agreement": {"margin": 2.0, "all methods": {"on_each_member's_sign": {"agree": 3, "disagree": 0}, "on_each_pair's_order": {"agree": 3, "disagree": 0}}, "r²SCAN against r²SCAN+rVV10": {"on_each_member's_sign": {"agree": 3, "disagree": 0}, "on_each_pair's_order": {"agree": 3, "disagree": 0}, "mean_difference": 1.8, "mean_absolute_difference_as_percent_of_the_mean_size": 3.6, "mean_absolute_difference_in_changes_between_members_as_percent_of_their_mean_size": 3.9}, "PBEsol against r²SCAN+rVV10": {"on_each_member's_sign": {"agree": 3, "disagree": 0}, "on_each_pair's_order": {"agree": 3, "disagree": 0}, "mean_difference": -2.93, "mean_absolute_difference_as_percent_of_the_mean_size": 5.8, "mean_absolute_difference_in_changes_between_members_as_percent_of_their_mean_size": 10.0}, "LDA against r²SCAN+rVV10": {"on_each_member's_sign": {"agree": 3, "disagree": 0}, "on_each_pair's_order": {"agree": 3, "disagree": 0}, "mean_difference": -12.1, "mean_absolute_difference_as_percent_of_the_mean_size": 24.1, "mean_absolute_difference_in_changes_between_members_as_percent_of_their_mean_size": 4.2}, "HSE06 against r²SCAN+rVV10": {"on_each_member's_sign": {"agree": 3, "disagree": 0}, "on_each_pair's_order": {"agree": 3, "disagree": 0}, "mean_difference": 1.73, "mean_absolute_difference_as_percent_of_the_mean_size": 4.5, "mean_absolute_difference_in_changes_between_members_as_percent_of_their_mean_size": 10.2}}}, {"quantity": "the best-oriented polar phase's energy over that of the polar phase in the film's named orientation, in meV per formula unit", "methods_and_checks": ["DFT, from structures that the learned potential PET-MAD proposed. Each semilocal functional has its own relaxations, and any other method is a single point on those of r²SCAN+rVV10. A film is a bulk cell, strained from its own composition's stress-free polar phase. This phase takes its lowest orientation on that plane in r²SCAN+rVV10, while the polar one that it's set against isn't turned. The other methods mostly keep that orientation, which needn't be their lowest. The nearest checks against measurements follow, for r²SCAN+rVV10. The tetragonal phase's energy over the monoclinic's at 0 K, against the heats of that change in hot HfO2 and ZrO2: 28% too high on 2 values (mark 30%); the change is 98% off. This missed our marks. Whether the dopants with which one lab found a high remanent polarisation (Y, La, Sr, Ba, Nd, Sm and Er) favour polar over monoclinic HfO2, at 6.25%, more than those with a low one (Al, Ga, In, Mg, Co and Ni): 42 of 42 pairs go the right way. This met our marks. The order within either group wasn't tested. Which way HfO2's phases move with more Y, Sr, Ba, Mg or Ce, against experiment: 5 of 6 go the right way. This met our marks. The wrong one is Mg's."], "members": [{"member": "Hf0.5Zr0.5O2", "r²SCAN+rVV10": -0.1, "r²SCAN": 0.0, "PBEsol": 0.1, "LDA": 0.3, "HSE06": -0.2}, {"member": "HfO2", "r²SCAN+rVV10": -0.4, "r²SCAN": -0.4, "PBEsol": -0.2, "LDA": -0.1, "HSE06": -0.4}, {"member": "ZrO2", "r²SCAN+rVV10": -0.4, "r²SCAN": -0.4, "PBEsol": -0.2, "LDA": 0.0, "HSE06": -0.6}], "agreement": {"margin": 2.0, "all methods": {"on_each_member's_sign": {"agree": 0, "disagree": 0, "too_close_to_tell": 3}, "on_each_pair's_order": {"agree": 0, "disagree": 0, "too_close_to_tell": 3}}, "r²SCAN against r²SCAN+rVV10": {"on_each_member's_sign": {"agree": 0, "disagree": 0, "too_close_to_tell": 3}, "on_each_pair's_order": {"agree": 0, "disagree": 0, "too_close_to_tell": 3}, "mean_difference": 0.0333, "mean_absolute_difference_as_percent_of_the_mean_size": null, "mean_absolute_difference_in_changes_between_members_as_percent_of_their_mean_size": null}, "PBEsol against r²SCAN+rVV10": {"on_each_member's_sign": {"agree": 0, "disagree": 0, "too_close_to_tell": 3}, "on_each_pair's_order": {"agree": 0, "disagree": 0, "too_close_to_tell": 3}, "mean_difference": 0.2, "mean_absolute_difference_as_percent_of_the_mean_size": null, "mean_absolute_difference_in_changes_between_members_as_percent_of_their_mean_size": null}, "LDA against r²SCAN+rVV10": {"on_each_member's_sign": {"agree": 0, "disagree": 0, "too_close_to_tell": 3}, "on_each_pair's_order": {"agree": 0, "disagree": 0, "too_close_to_tell": 3}, "mean_difference": 0.367, "mean_absolute_difference_as_percent_of_the_mean_size": null, "mean_absolute_difference_in_changes_between_members_as_percent_of_their_mean_size": null}, "HSE06 against r²SCAN+rVV10": {"on_each_member's_sign": {"agree": 0, "disagree": 0, "too_close_to_tell": 3}, "on_each_pair's_order": {"agree": 0, "disagree": 0, "too_close_to_tell": 3}, "mean_difference": -0.1, "mean_absolute_difference_as_percent_of_the_mean_size": null, "mean_absolute_difference_in_changes_between_members_as_percent_of_their_mean_size": null}}}, {"quantity": "the polar phase's gap, in eV", "methods_and_checks": ["DFT, from structures that the learned potential PET-MAD proposed. Each semilocal functional has its own relaxations, and any other method is a single point on those of r²SCAN+rVV10. A film is a bulk cell, strained from its own composition's stress-free polar phase. The gap counts a defect's level. The nearest checks against measurements follow. The HSE06 gap, against a film of Hf0.5Zr0.5O2: 6% too high on 1 value (mark 10%). This met our marks."], "members": [{"member": "Hf0.5Zr0.5O2", "r²SCAN+rVV10": 4.55, "r²SCAN": 4.55, "PBEsol": 4.01, "LDA": 4.03, "HSE06": 5.69}, {"member": "HfO2", "r²SCAN+rVV10": 4.93, "r²SCAN": 4.95, "PBEsol": 4.34, "LDA": 4.33, "HSE06": 6.1}, {"member": "ZrO2", "r²SCAN+rVV10": 4.4, "r²SCAN": 4.41, "PBEsol": 3.88, "LDA": 3.9, "HSE06": 5.52}], "agreement": {"margin": 0.03, "all methods": {"on_each_member's_sign": {"agree": 3, "disagree": 0}, "on_each_pair's_order": {"agree": 3, "disagree": 0}}, "r²SCAN against r²SCAN+rVV10": {"on_each_member's_sign": {"agree": 3, "disagree": 0}, "on_each_pair's_order": {"agree": 3, "disagree": 0}, "mean_difference": 0.01, "mean_absolute_difference_as_percent_of_the_mean_size": 0.2, "mean_absolute_difference_in_changes_between_members_as_percent_of_their_mean_size": 3.8}, "PBEsol against r²SCAN+rVV10": {"on_each_member's_sign": {"agree": 3, "disagree": 0}, "on_each_pair's_order": {"agree": 3, "disagree": 0}, "mean_difference": -0.55, "mean_absolute_difference_as_percent_of_the_mean_size": 11.9, "mean_absolute_difference_in_changes_between_members_as_percent_of_their_mean_size": 13.2}, "LDA against r²SCAN+rVV10": {"on_each_member's_sign": {"agree": 3, "disagree": 0}, "on_each_pair's_order": {"agree": 3, "disagree": 0}, "mean_difference": -0.54, "mean_absolute_difference_as_percent_of_the_mean_size": 11.7, "mean_absolute_difference_in_changes_between_members_as_percent_of_their_mean_size": 18.9}, "HSE06 against r²SCAN+rVV10": {"on_each_member's_sign": {"agree": 3, "disagree": 0}, "on_each_pair's_order": {"agree": 3, "disagree": 0}, "mean_difference": 1.14, "mean_absolute_difference_as_percent_of_the_mean_size": 24.7, "mean_absolute_difference_in_changes_between_members_as_percent_of_their_mean_size": 9.4}}}, {"quantity": "the barrier to uniform reversal by the tetragonal structure, in meV per formula unit", "methods_and_checks": ["DFT, from structures that the learned potential PET-MAD proposed. Each semilocal functional has its own relaxations, and any other method is a single point on those of r²SCAN+rVV10. A film is a bulk cell, strained from its own composition's stress-free polar phase. A barrier is its top over the starting state, so it leaves out the larger climb from any lower structure on the way. Barriers have no measured values. The nearest checks against measurements follow, for r²SCAN+rVV10. The steepest slope of a uniform reversal's energy against its polarisation, on the route where it's least, against the coercive fields along c of (111) HfO2 films with Ce, Y or Zr: 7.7 times as large on 5 values (mark 50%). This missed our marks. Films switch by nuclei and moving walls."], "members": [{"member": "Hf0.5Zr0.5O2", "r²SCAN+rVV10": 56.0, "r²SCAN": 54.9, "PBEsol": 53.3, "LDA": 51.2, "HSE06": 54.9}, {"member": "HfO2", "r²SCAN+rVV10": 79.3, "r²SCAN": 78.2, "PBEsol": 73.8, "LDA": 73.2, "HSE06": 77.5}, {"member": "ZrO2", "r²SCAN+rVV10": 37.0, "r²SCAN": 35.6, "PBEsol": 36.6, "LDA": 34.5, "HSE06": 35.7}], "agreement": {"margin": 2.0, "all methods": {"on_each_member's_sign": {"agree": 3, "disagree": 0}, "on_each_pair's_order": {"agree": 3, "disagree": 0}}, "r²SCAN against r²SCAN+rVV10": {"on_each_member's_sign": {"agree": 3, "disagree": 0}, "on_each_pair's_order": {"agree": 3, "disagree": 0}, "mean_difference": -1.2, "mean_absolute_difference_as_percent_of_the_mean_size": 2.1, "mean_absolute_difference_in_changes_between_members_as_percent_of_their_mean_size": 0.7}, "PBEsol against r²SCAN+rVV10": {"on_each_member's_sign": {"agree": 3, "disagree": 0}, "on_each_pair's_order": {"agree": 3, "disagree": 0}, "mean_difference": -2.87, "mean_absolute_difference_as_percent_of_the_mean_size": 5.0, "mean_absolute_difference_in_changes_between_members_as_percent_of_their_mean_size": 12.1}, "LDA against r²SCAN+rVV10": {"on_each_member's_sign": {"agree": 3, "disagree": 0}, "on_each_pair's_order": {"agree": 3, "disagree": 0}, "mean_difference": -4.47, "mean_absolute_difference_as_percent_of_the_mean_size": 7.8, "mean_absolute_difference_in_changes_between_members_as_percent_of_their_mean_size": 8.5}, "HSE06 against r²SCAN+rVV10": {"on_each_member's_sign": {"agree": 3, "disagree": 0}, "on_each_pair's_order": {"agree": 3, "disagree": 0}, "mean_difference": -1.4, "mean_absolute_difference_as_percent_of_the_mean_size": 2.4, "mean_absolute_difference_in_changes_between_members_as_percent_of_their_mean_size": 1.7}}}, {"quantity": "the barrier to uniform reversal across the cation planes, in meV per formula unit", "methods_and_checks": ["DFT, from structures that the learned potential PET-MAD proposed. Each semilocal functional has its own relaxations, and any other method is a single point on those of r²SCAN+rVV10. A film is a bulk cell, strained from its own composition's stress-free polar phase. A barrier is its top over the starting state, so it leaves out the larger climb from any lower structure on the way. Barriers have no measured values. The nearest checks against measurements follow, for r²SCAN+rVV10. The steepest slope of a uniform reversal's energy against its polarisation, on the route where it's least, against the coercive fields along c of (111) HfO2 films with Ce, Y or Zr: 7.7 times as large on 5 values (mark 50%). This missed our marks. Films switch by nuclei and moving walls."], "members": [{"member": "Hf0.5Zr0.5O2", "r²SCAN+rVV10": 167.5, "r²SCAN": 180.3, "PBEsol": 170.3, "LDA": 168.5, "HSE06": 198.3}, {"member": "HfO2", "r²SCAN+rVV10": 186.3, "r²SCAN": 199.6, "PBEsol": 187.7, "LDA": 185.7, "HSE06": 213.9}, {"member": "ZrO2", "r²SCAN+rVV10": 148.9, "r²SCAN": 161.6, "PBEsol": 153.3, "LDA": 151.5, "HSE06": 183.4}], "agreement": {"margin": 2.0, "all methods": {"on_each_member's_sign": {"agree": 3, "disagree": 0}, "on_each_pair's_order": {"agree": 3, "disagree": 0}}, "r²SCAN against r²SCAN+rVV10": {"on_each_member's_sign": {"agree": 3, "disagree": 0}, "on_each_pair's_order": {"agree": 3, "disagree": 0}, "mean_difference": 12.9, "mean_absolute_difference_as_percent_of_the_mean_size": 7.7, "mean_absolute_difference_in_changes_between_members_as_percent_of_their_mean_size": 1.6}, "PBEsol against r²SCAN+rVV10": {"on_each_member's_sign": {"agree": 3, "disagree": 0}, "on_each_pair's_order": {"agree": 3, "disagree": 0}, "mean_difference": 2.87, "mean_absolute_difference_as_percent_of_the_mean_size": 1.7, "mean_absolute_difference_in_changes_between_members_as_percent_of_their_mean_size": 8.0}, "LDA against r²SCAN+rVV10": {"on_each_member's_sign": {"agree": 3, "disagree": 0}, "on_each_pair's_order": {"agree": 3, "disagree": 0}, "mean_difference": 1.0, "mean_absolute_difference_as_percent_of_the_mean_size": 0.8, "mean_absolute_difference_in_changes_between_members_as_percent_of_their_mean_size": 8.6}, "HSE06 against r²SCAN+rVV10": {"on_each_member's_sign": {"agree": 3, "disagree": 0}, "on_each_pair's_order": {"agree": 3, "disagree": 0}, "mean_difference": 31.0, "mean_absolute_difference_as_percent_of_the_mean_size": 18.5, "mean_absolute_difference_in_changes_between_members_as_percent_of_their_mean_size": 18.4}}}, {"quantity": "the barrier on the lowest free path found, in meV per formula unit", "methods_and_checks": ["DFT, from structures that the learned potential PET-MAD proposed. Each semilocal functional has its own relaxations, and any other method is a single point on those of r²SCAN+rVV10. A film is a bulk cell, strained from its own composition's stress-free polar phase. A barrier is its top over the starting state, so it leaves out the larger climb from any lower structure on the way. On a free path the rows of atoms needn't reverse in step, so its barrier depends on the cell's size. The main method is r²SCAN+rVV10. The other methods have only the saddle that is highest in the main one. Barriers have no measured values. The nearest checks against measurements follow, for r²SCAN+rVV10. The steepest slope of a uniform reversal's energy against its polarisation, on the route where it's least, against the coercive fields along c of (111) HfO2 films with Ce, Y or Zr: 7.7 times as large on 5 values (mark 50%). This missed our marks. Films switch by nuclei and moving walls."], "members": [{"member": "Hf0.5Zr0.5O2", "note": "Its rows are in step at its top.", "r²SCAN+rVV10": 55.1, "r²SCAN": 54.3, "PBEsol": 52.4, "LDA": 49.6}, {"member": "HfO2", "r²SCAN+rVV10": 66.0, "PBEsol": 64.1, "LDA": 64.2}, {"member": "ZrO2", "note": "Its rows are in step at its top.", "r²SCAN+rVV10": 36.8, "r²SCAN": 35.5, "PBEsol": 36.4, "LDA": 34.2, "HSE06": 35.3}]}, {"quantity": "the polarisation that reverses by the tetragonal structure, in μC/cm²", "methods_and_checks": ["DFT, from structures that the learned potential PET-MAD proposed. Each semilocal functional has its own relaxations, and any other method is a single point on those of r²SCAN+rVV10. A film is a bulk cell, strained from its own composition's stress-free polar phase. The nearest checks against measurements follow, for r²SCAN+rVV10. The polarisation by the tetragonal route, against spontaneous ones inferred from Y-doped HfO2 films: 12% off on 3 values (mark 20%). This met our marks. That polarisation, against √3 times the remanent one of (111) HfO2 films with Ce, Y or Zr: 2.1 times as large on 5 values (mark 20%); the changes are 46% off; 2 of 2 go the right way. This missed our marks. A remanent value counts only the part of a film that is polar and switches."], "members": [{"member": "Hf0.5Zr0.5O2", "r²SCAN+rVV10": 51.3, "r²SCAN": 49.3, "PBEsol": 52.0, "LDA": 54.2}, {"member": "HfO2", "r²SCAN+rVV10": 51.6, "r²SCAN": 49.7, "PBEsol": 52.1, "LDA": 54.6}, {"member": "ZrO2", "r²SCAN+rVV10": 51.0, "r²SCAN": 48.7, "PBEsol": 51.7, "LDA": 53.8}], "agreement": {"margin": 0.3, "all methods": {"on_each_member's_sign": {"agree": 3, "disagree": 0}, "on_each_pair's_order": {"agree": 1, "disagree": 0, "too_close_to_tell": 2}}, "r²SCAN against r²SCAN+rVV10": {"on_each_member's_sign": {"agree": 3, "disagree": 0}, "on_each_pair's_order": {"agree": 1, "disagree": 0, "too_close_to_tell": 2}, "mean_difference": -2.07, "mean_absolute_difference_as_percent_of_the_mean_size": 4.0, "mean_absolute_difference_in_changes_between_members_as_percent_of_their_mean_size": 66.7}, "PBEsol against r²SCAN+rVV10": {"on_each_member's_sign": {"agree": 3, "disagree": 0}, "on_each_pair's_order": {"agree": 1, "disagree": 0, "too_close_to_tell": 2}, "mean_difference": 0.633, "mean_absolute_difference_as_percent_of_the_mean_size": 1.2, "mean_absolute_difference_in_changes_between_members_as_percent_of_their_mean_size": 33.3}, "LDA against r²SCAN+rVV10": {"on_each_member's_sign": {"agree": 3, "disagree": 0}, "on_each_pair's_order": {"agree": 1, "disagree": 0, "too_close_to_tell": 2}, "mean_difference": 2.9, "mean_absolute_difference_as_percent_of_the_mean_size": 5.7, "mean_absolute_difference_in_changes_between_members_as_percent_of_their_mean_size": 33.3}}}, {"quantity": "the polarisation that reverses across the cation planes, in μC/cm²", "methods_and_checks": ["DFT, from structures that the learned potential PET-MAD proposed. Each semilocal functional has its own relaxations, and any other method is a single point on those of r²SCAN+rVV10. A film is a bulk cell, strained from its own composition's stress-free polar phase. The nearest checks against measurements follow, for r²SCAN+rVV10. The polarisation by the tetragonal route, against spontaneous ones inferred from Y-doped HfO2 films: 12% off on 3 values (mark 20%). This met our marks. That polarisation, against √3 times the remanent one of (111) HfO2 films with Ce, Y or Zr: 2.1 times as large on 5 values (mark 20%); the changes are 46% off; 2 of 2 go the right way. This missed our marks. A remanent value counts only the part of a film that is polar and switches."], "members": [{"member": "Hf0.5Zr0.5O2", "r²SCAN+rVV10": 68.6, "PBEsol": 68.2, "LDA": 67.9}, {"member": "HfO2", "r²SCAN+rVV10": 69.2, "r²SCAN": 70.4, "PBEsol": 68.8, "LDA": 68.4}, {"member": "ZrO2", "r²SCAN+rVV10": 67.9, "r²SCAN": 69.5, "PBEsol": 67.7, "LDA": 67.5}]}]}